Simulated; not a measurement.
{"formula": "RbScGeSe3", "space_group": "P2_1/m", "property": "effective masses", "method": {"name": "r²SCAN+rVV10 without spin–orbit coupling or phonons, as the bare bands' conductivity masses, averaged over each edge's carriers at 300 K", "program": "The DFT code and BoltzTraP2 26.3.1", "known_error": "In our tests against HSE06 with spin–orbit coupling, r²SCAN's mean masses were 8% off for the electrons of 12 semiconductors and 13% off for the holes of nine, which were mostly too light."}, "notes": ["A carrier's mass is the harmonic mean over directions.", "The distance to the next band is the least at one k-point, among the states within 0.1 eV of the edge.", "Values are capped at 50 mₑ. A heavier mass is only rough, and the interpolation's noise can make it far too light.", "Coordinates of k are in the reciprocal axes of the conventional cell.", "The remaining notes are on the crystal's structure and ground state.", "The gap in r²SCAN+rVV10 is typically 20 to 30% too narrow, by our tests."], "structure": {"cell": {"a": 8.657, "b": 3.894, "c": 10.788, "beta": 111.7}, "sites": [["Rb", "2e", 0.2246, 0.25, 0.2715], ["Sc", "2e", 0.6282, 0.25, 0.1537], ["Ge", "2e", 0.1284, 0.25, 0.5581], ["Se", "2e", 0.1309, 0.25, 0.7846], ["Se", "2e", 0.6013, 0.25, 0.8998], ["Se", "2e", 0.6635, 0.25, 0.4185]], "relaxed_in": "r²SCAN+rVV10", "starting_structure": "a calculated one from the Open Quantum Materials Database"}, "values": {"electron_mass_mₑ": 0.43, "electron_masses_by_direction_mₑ": {"along b": 0.16, "at 14° from a": 1.4, "at 14° from the normal to the ab plane": 5.3}, "electron_density_of_states_mass_mₑ": 0.87, "effective_density_of_conduction_states_at_300_K_per_cm3": 2e+19, "conduction_bottom_at": "Γ", "distance_to_the_next_conduction_band_eV": 0.21, "hole_mass_mₑ": 1.1, "hole_masses_by_direction_mₑ": {"along b": 0.61, "along [101]": 0.86, "at 13° from [10−1]": "over 50"}, "hole_density_of_states_mass_mₑ": 3.7, "effective_density_of_valence_states_at_300_K_per_cm3": 1.8e+20, "valence_top_at": "near k = (0.47, 0.08, −0.46)", "distance_to_the_next_valence_band_eV": 0.51}, "ground_state": {"method": "r²SCAN+rVV10", "program": "dft", "energy_above_hull_meV_per_atom": 5, "magnetic_order": "none"}, "notes_on_the_results": {"notes": ["Holes, whose edge lies at a point near k = (0.47, 0.08, −0.46): 0.61 mₑ along b, 0.86 along [101] and 91 at 13° from [10−1], with a harmonic mean of 1.07. Their density-of-states mass, with all bands and valleys, is 3.72 mₑ. At the edge's own wavevector, the next band lies 0.89 eV lower. Among the states within 0.1 eV of the edge, that vertical distance falls to about 0.51 eV."]}, "run_times": {"this_property": ["r²SCAN+rVV10 single point with band energies, 6 runs (12 atoms, 30 k-points): from 13 s (bands at 50 k-points) to 45 s (bands at 259 k-points) on 16 vCPUs (Intel Xeon), summing to 3.3 min.", "r²SCAN+rVV10 single point with band energies (12 atoms, 30 k-points, bands at 1 k-point): 10 s on 4 vCPUs (Intel Xeon).", "BoltzTraP2, band interpolation and Boltzmann transport (12 atoms, 3 bands, 707 irreducible k-points): 21 s on 4 vCPUs (AMD EPYC).", "Together these used 55 vCPU-minutes."]}}